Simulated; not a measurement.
{"formula": "Cd2As3I", "space_group": "C2/c", "property": "orbital make-up of the electronic states", "method": {"name": "r²SCAN+rVV10, with Löwdin's projections of the states", "program": "our DFT code", "known_error": "In our tests on 61 crystals, our DFT code and VASP agreed within 0.05 eV on a centre and 1 point on a share nine times in ten, but another choice of orbitals often changes a share by 10 to 60% of itself, and typically moves a centre by 0.1 eV, or by 0.3 for an early metal's d and 0.7 for a metal's p."}, "notes": ["Our DFT code projects the states on free atoms' orbitals, made orthogonal by Löwdin's method, and our own script averages over energy, so counts and shares are approximate.", "A shell's centre is the mean energy of the middle 80% of its filled states, over all its element's atoms, and its marks are the means around their 10% and 90% points. Its count includes its share of the bonds, so a formally empty shell has one too.", "In our tests against measurement (in arXiv:1505.05245 and arXiv:2007.11150), r²SCAN put the d states of Zn and Cd 1.6 to 3.2 eV too high.", "Energies are from the valence-band top, and states are counted down to −17 eV. A shell may have gaps between its marks, so its centre is a mean and needn't be a level. Weight in a distant band can pull a mark far out, and the centre too.", "The shares of the highest filled and the lowest empty state are means over any states that are degenerate with them. Those within 0.3 eV can differ, since a flatter band nearby can outweigh that state.", "The rest of the states lies in shells that aren't named, such as most elements' outer s, or in no orbital, as between the atoms. At the lowest empty state it is so large that the named shells are a poor description. Most metals' empty p shells aren't projected on, so their neighbours' counts and shares take in part of that weight.", "These states are calculated without spin–orbit coupling, which would split I 5p.", "The remaining notes are on the crystal's structure and ground state.", "The gap in r²SCAN+rVV10 is typically 20 to 30% too narrow, by our tests."], "values": {"filled_shells": {"Cd 4d": {"electrons_per_atom": 10.0, "centre_eV": -8.5, "lower_mark_eV": -8.9, "upper_mark_eV": -8.1}, "As 4s": {"electrons_per_atom": 1.7, "centre_eV": -10.65, "lower_mark_eV": -13.4, "upper_mark_eV": -5.3}, "As 4p": {"electrons_per_atom": 3.7, "centre_eV": null, "lower_mark_eV": null, "upper_mark_eV": -0.7}, "I 5p": {"electrons_per_atom": 5.6, "centre_eV": -2.51, "lower_mark_eV": -4.4, "upper_mark_eV": -1.2}}, "shares_within_0.3_eV_of_the_valence_band_top_percent": {"As 4p": 78, "I 5p": 9, "Cd 4d": 2, "As 4s": 1, "the rest": 10}, "shares_within_0.3_eV_of_the_conduction_band_bottom_percent": {"As 4p": 38, "As 4s": 18, "I 5p": 4, "the rest": 39}, "shares_of_the_highest_filled_state_percent": {"As 4p": 87, "I 5p": 3, "Cd 4d": 2, "As 4s": 1, "the rest": 8}, "shares_of_the_lowest_empty_state_percent": {"As 4p": 39, "As 4s": 18, "I 5p": 3, "Cd 4d": 1, "the rest": 40}}, "structure": {"cell": {"a": 8.469, "b": 9.619, "c": 7.98, "beta": 100.77}, "sites": [["Cd", "8f", 0.2452, 0.1444, 0.2917], ["As", "4e", 0, 0.7903, 0.25], ["As", "8f", 0.1242, 0.0476, 0.9703], ["I", "4e", 0, 0.3733, 0.25]], "relaxed_in": "r²SCAN+rVV10", "starting_structure": "a measured one from the Crystallography Open Database"}, "ground_state": {"method": "r²SCAN+rVV10", "program": "our DFT code", "energy_above_hull_meV_per_atom": 0, "magnetic_order": "none"}, "notes_on_the_results": {"notes": ["Part of As 4p lies far down, among the s bands, which pull its lower mark down to −7.6 eV, and can pull its centre too, which comes out at −2.86 eV, so neither is given as a value."]}, "run_times": {"this_property": ["Our DFT code, r²SCAN+rVV10 single point with density of states (12 atoms, 4×4×4 k-mesh, 567-point k-mesh for the density of states): 39 s on 16 vCPUs (AMD EPYC)."]}}